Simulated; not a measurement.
{"formula": "MgSe", "space_group": "F-43m", "property": "point defect", "of": {"defect": "Sc on Mg's site"}, "method": {"name": "HSE06 supercell at one k-point, with the atoms held where r²SCAN+rVV10 left them after a search in PBEsol, and corrected for its size", "program": "VASP 6.6.1, with our DFT code for the band gap and the permittivities, and pydefect 0.10.1 for the correction"}, "notes": ["Charges from +1 to −3 were calculated, in a supercell of 54 atoms whose images lie 12.6 Å apart. There, at one mean-value k-point, away from Γ, VASP relaxed 20 defect structures with PBEsol, and then, with r²SCAN+rVV10, the best at each charge that the defect held. A relaxation stops, often at its first step in the second functional, once it is predicted to gain under 4 meV more in the first or 8 meV in the second, and that gain is counted. One that runs out of steps may have up to 50 meV left. The size correction (after Kumagai and Oba) uses a static permittivity of 6.6.", "Where Sc has a partly filled d or f shell, its levels are less sure, since its structures and spins come from semilocal functionals, and a hybrid too can misplace such a shell.", "Only the nearest neighbours are listed, so longer bonds may be left out.", "The remaining notes are on the crystal's structure and ground state.", "The gap in r²SCAN+rVV10 is typically 20 to 30% too narrow, by our tests."], "caution": "Some of these results are doubtful; see the notes after them.", "structure": {"cell": {"a": 5.928}, "sites": [["Mg", "4a", 0, 0, 0], ["Se", "4c", 0.25, 0.25, 0.25]], "relaxed_in": "r²SCAN+rVV10", "starting_structure": "a calculated one from the Open Quantum Materials Database"}, "values": {"host_band_gap_eV": 3.67, "stable_charges": [1, 0], "further_charges_may_be_stable": true, "transition_levels": [{"charges": "+1/0", "above_valence_band_eV": null, "below_conduction_band_eV": null}]}, "ground_state": {"method": "r²SCAN+rVV10", "program": "our DFT code", "energy_above_hull_meV_per_atom": 24, "magnetic_order": "none"}, "notes_on_the_results": {"notes": ["VASP then ran HSE06 on two of the defect's structures and on the perfect cell, with the atoms held. Those are the states that were stable in r²SCAN or might become so, with any other spin that lay lowest in PBEsol but that neither of the two could hold, and the hybrid hasn't tested any other charge. The valence-band top is the perfect cell's highest level, moved by r²SCAN's step from its k-point to the true top, and the gap of 3.7 eV is HSE06's by our DFT code.", "As the Fermi level rises through the gap, the defect's charge goes from +1 to 0. (+1/0) isn't settled: at a charge of 0, the study in r²SCAN, with self-interaction taken out, traps its electron, and the hybrid binds it less than that study does, and by under 0.6 eV if at all, on a structure from that study. It isn't known whether the defect can turn negative.", "Counting from the valence-band top, the study from r²SCAN+rVV10's energies, in the same gap, has (+1/0) at 2.57 eV. That study's energy at a charge of 0 isn't plain r²SCAN's, whose self-interaction tends to spread a carrier. The trapped electron's energy is taken from its orbital, as calculated in the same structure without that carrier. Not all of that study's levels are settled.", "At a charge of +1, it has 4 Se at 2.56 Å, where Mg had 4 Se at 2.57 Å.", "With self-interaction taken out, the study in r²SCAN traps an electron 1.10 eV from the conduction-band bottom, at a charge of 0. Methods can differ by half an eV or more on such a carrier, even on one structure.", "These further numbers aren't settled. A state at a charge of 0 isn't counted, since a carrier is bound less than in r²SCAN with its self-interaction taken out. If it is counted, then by HSE06's own states, at +1 and 0, (+1/0) lies 0.42 eV below the conduction-band bottom.", "No starting structure put a second electron into the first one's distortion, so a state with two may lie lower than any here, which would deepen its level or add one.", "HSE06 often makes so wide a gap too narrow, by a few tenths of an eV or, in the widest, by over 2 eV, so levels may lie further from one edge or both than is given, and one just inside the true gap may be missed.", "The remaining notes are on the crystal's structure and ground state.", "The crystal lies 24 meV per atom above another structure of this formula, a measured one (COD 9008673) in space group Fm-3m."], "on_the_method": {"known_error": "Twenty donors' levels were 0.13 eV from measured ones on average, but the eight deeper than 0.1 eV were 0.3 off and the worst 1.2."}}, "run_times": {"this_property": ["Our DFT code, r²SCAN single point, 2 runs (2 atoms): 3 s (9×9×9 k-mesh) and 4 s (6×6×6 k-mesh) on 4 vCPUs (AMD EPYC).", "Our DFT code, r²SCAN single point with band energies, 2 runs (2 atoms, 6×6×6 k-mesh): 3 s (bands at 45 k-points) and 5 s (bands at 2 k-points) on 4 vCPUs (AMD EPYC).", "Our DFT code, HSE06 single point with band energies (2 atoms, 5×5×5 k-mesh, bands at 2 k-points): 7 s on 16 vCPUs (AMD EPYC).", "Our DFT code, r²SCAN single point with band energies (2 atoms, 7×7×7 k-mesh, bands at 4 k-points): 3 s on 4 vCPUs (Intel Xeon 6975P-C).", "Our DFT code, r²SCAN DFPT Γ-point phonons, permittivity and Born charges with their ground state (2 atoms, 6×6×6 k-mesh, further k-points of its own for the field's response): 8 s on 4 vCPUs (Intel Xeon Platinum 8488C).", "pydefect, finite-size charge corrections, 29 runs: 2 to 5 s each on 4 vCPUs (AMD EPYC), summing to 75 s.", "Its runs, timed or not, include those on the perfect crystal, and the semilocal search for the defect's structures."]}}